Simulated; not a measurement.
{"formula": "Cs2NaBiCl6", "space_group": "Fm-3m", "property": "relaxed structure and ground state", "method": {"name": "PBEsol", "program": "dft", "in_general": "The crystal is relaxed with density functional theory in a plane-wave PAW code, using PBEsol, a GGA functional, with spin. DFT starts from a learned potential's guess (PET-MAD or PET-OMat) where that lies near the starting structure, and from the starting structure too where the guess goes far. A few collinear magnetic orders are tried wherever a moment survives, and the relaxation keeps the starting symmetry unless such an order lowers it. All this is at 0 K, for perfectly ordered crystals, without zero-point energy, spin–orbit coupling, a Hubbard U or long-range dispersion forces.", "caveats": ["Spin–orbit coupling, which is left out, may narrow this gap. In our tests on 266 insulators with bismuth, pooled over methods from PBE and r²SCAN to hybrids and G₀W₀, it took 0.45 eV off the gap in the median, and up to 1.7."]}, "structure": {"cell": {"a": 10.809}, "sites": [["Cs", "8c", 0.25, 0.25, 0.25], ["Na", "4a", 0, 0, 0], ["Bi", "4b", 0.5, 0.5, 0.5], ["Cl", "24e", 0.2516, 0, 0]], "relaxed_in": "PBEsol", "starting_structure": "a measured one from the Crystallography Open Database", "before_relaxation": {"space_group": "Fm-3m", "cell": {"a": 10.843}, "sites": [["Cs", "8c", 0.25, 0.25, 0.25], ["Na", "4a", 0, 0, 0], ["Bi", "4b", 0.5, 0.5, 0.5], ["Cl", "24e", 0.2523, 0, 0]]}}, "values": {"volume_Å3_per_atom": 31.57, "density_g_per_cm3": 3.74, "formation_energy_eV_per_atom": -1.669, "band_gap_eV": 3.66, "least_direct_gap_eV": 3.83, "magnetic_order": "none"}, "measured": ["Measured at 298 K: a = 10.843 Å (Majher et al., Chemistry of Materials, 2019; COD 4002957). The relaxed volume is 0.9% smaller. In the measured cell, the relaxed fractional coordinates put every atom within 0.01 Å of its measured place."], "notes_on_the_results": {"notes": ["Relaxed Cs₂NaBiCl₆: space group Fm-3m, 10 atoms in the primitive cell, 31.57 Å³ per atom, 3.74 g/cm³", "Neighbours: Cs has 12 Cl at 3.82 Å [CsCl₁₂ cuboctahedron]. Na has 6 Cl at 2.72 Å [NaCl₆ octahedron]. Bi has 6 Cl at 2.69 Å [BiCl₆ octahedron]. Cl has 1 Bi at 2.69 Å, 1 Na at 2.72 Å and 4 Cs at 3.82 Å.", "Formation energy: −1.669 eV per atom, from bcc Cs (space group Im-3m), bcc Na (space group Im-3m), rhombohedral Bi (space group R-3m) and Cl₂ molecules.", "Magnetism: no moments survive from a start with parallel spins.", "Band gap (PBEsol): 3.66 eV, indirect, from W to L. The least direct gap is 3.83 eV, at L. Spin–orbit coupling, which is left out, may narrow this gap. In our tests on 266 insulators with bismuth, pooled over methods from PBE and r²SCAN to hybrids and G₀W₀, it took 0.45 eV off the gap in the median, and up to 1.7."]}, "run_times": {"this_calculation": ["PBEsol single point, 2 runs (10 atoms): 4 s (5×5×5 k-mesh) and 7 s (3×3×3 k-mesh, spin-polarised) on 4 vCPUs (AMD EPYC).", "PBEsol relaxation (10 atoms, 3×3×3 k-mesh, 5 steps): 6 s on 4 vCPUs (AMD EPYC).", "PBEsol single point with band energies, 2 runs (10 atoms, 3×3×3 k-mesh): 4 s (bands at 13 k-points) and 5 s (bands at 22 k-points) on 4 vCPUs (AMD EPYC).", "Together these used 1.7 vCPU-minutes."]}}